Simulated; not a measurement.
{"formula": "NbCoRuZn", "space_group": "F-43m", "property": "surface energy and work function", "of": {"face": "(1 0 0)", "terminations": ["NbZn, with CoRu at 1.50 Å beneath it as cut", "CoRu, with NbZn at 1.51 Å beneath it as cut"]}, "method": {"name": "r²SCAN on a slab", "program": "dft", "known_error": "In our r²SCAN tests on four faces of Fe and Ni, work functions were 0.25 to 1.0 eV too low, and Fe's mean surface energy matched measurement; other magnets' are untested."}, "notes": ["The slab was started in the crystal's magnetic order, and no other was tried at the face.", "The surface stress is rough: in our test on one face of a metal, it went from 0.8 to 1.9 N/m with the mesh and the thickness.", "The moments are sizes, for each element's outermost atoms, however deep those lie. Each is within a sphere whose radius is about 0.4 of its atom's shortest bond, so a change in that bond at the face changes the value by that alone.", "The cut breaks 11.0 Co–Ru (3.01 Å), 11.0 Co–Zn (2.61 Å), 11.0 Nb–Co (2.61 Å), 11.0 Nb–Ru (2.61 Å), 11.0 Nb–Zn (3.01 Å) and 11.0 Ru–Zn (2.61 Å) bonds per nm², for the two new faces together.", "The slab's two sides differ, so its energy and stress are their means, and any pair of numbers is in the order of the terminations.", "The slab is bare and stoichiometric. A learned potential (PET-OMat) chose its cut and starting positions, from which r²SCAN relaxed it, with its middle held. A reconstruction may have been missed, and no other thickness was tried.", "The remaining notes are on the crystal's structure and ground state.", "r²SCAN puts the magnetic metals Cr, Fe and Co too low in energy beside many of their compounds, so one that has been made can seem unstable, most of all where that element is among its competing phases.", "r²SCAN can give a metal moments that are too large, or that the real one lacks, and can choose the wrong order."], "structure": {"cell": {"a": 6.033}, "sites": [["Nb", "4a", 0, 0, 0], ["Co", "4c", 0.25, 0.25, 0.25], ["Ru", "4d", 0.75, 0.75, 0.75], ["Zn", "4b", 0.5, 0.5, 0.5]], "relaxed_in": "r²SCAN", "starting_structure": "a calculated one from the Open Quantum Materials Database", "slab": {"atoms": 16, "thickness_A": 12.0, "surface_cell": {"a": 4.27, "b": 4.27, "gamma": 90.0}}}, "values": {"mean_surface_energy_J_per_m2": 2.76, "work_function_eV": [3.75, 4.29], "mean_tensile_surface_stress_averaged_over_directions_N_per_m": 3.3, "outer_atoms_move_out_from_slab_middle_A": [{"Nb": -0.06, "Zn": 0.04}, {"Co": -0.1, "Ru": 0.01}], "moment_within_spheres_of_topmost_atoms_μB": [{"Co": 1.33}, {"Co": 1.72}], "their_moment_within_spheres_in_the_crystal_μB": [{"Co": 0.95}, {"Co": 0.95}]}, "ground_state": {"method": "r²SCAN", "program": "dft", "energy_above_hull_meV_per_atom": 25, "magnetic_order": "antiferromagnetic"}, "notes_on_the_results": {"notes": ["Another cut of this face gives 2.74 J/m².", "Another cut of this face gives 2.89 J/m²."]}, "run_times": {"this_property": ["The learned potential PET-OMat, first guess at the structure, which DFT may not use (8 atoms): 9 s on 4 vCPUs (AMD EPYC).", "The learned potential PET-OMat, screening and relaxations of candidate slabs, 3 runs (at most 96 atoms): from 30 s (1 face) to 76 s (8 faces) on 16 vCPUs, summing to 2.3 min.", "r²SCAN relaxation in a fixed cell, 6 runs (spin-polarised, cell with vacuum): from 46 s (16 atoms, 81 k-points, 5 steps) to 5.2 min (24 atoms, 45 k-points, 7 steps) on 16 vCPUs, summing to 19 min.", "r²SCAN single point, 10 runs (spin-polarised): from 34 s (8 atoms, 1,859 k-points) to 4.6 min (32 atoms, 81 k-points, cell with vacuum) on 16 vCPUs, summing to 23 min.", "Together these used 12 vCPU-hours.", "These runs were for 6 cuts of its faces together."]}}